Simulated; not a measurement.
{"material": "amorphous Si₈₅C₁₅ at 2.412 g/cm³", "family": "covalent amorphous films", "design": {"base": "Si", "second": "C", "second_percent": 15, "third": null, "third_percent": 0, "fourth": null, "fourth_percent": 0, "packing": 101}, "nominal_atomic_percent": {"C": 15.0, "Si": 85.0}, "method": "One cell of this glass, which learned potentials quenched from the melt and DFT then relaxed. One cell's values scatter about the glass's. Springs hindered gas molecules from forming while it was hot, and where there is Si they also hinder any O from bonding to C or H. The density is an input. So fast a quench leaves far more dangling bonds than a real film has, and the composition may really crystallise or unmix. VASP then calculated the cells in r²SCAN+rVV10 at one k-point, without spin. A cell counts as relaxed if no force is over 0.15 eV/Å. A learned potential proposes how the ions follow a strain or a field, and directions in which it slides are pinned. That can leave one cell's modulus a fifth too high. The moduli are Voigt's averages, an upper bound. Neighbours are counted within 0.4 Å of the sum of their covalent radii but not across four-membered rings, and their means are over the atoms other than hydrogen. The mean bond length averages each kind of bond's median, and leaves out bonds to hydrogen. The formation energy is from the elements' crystals and molecules, whose runs had their own cutoff and k-meshes, with no correction. The electrons' responses are plain r²SCAN's. The spectrum is of independent electrons on a finer mesh, with the empty bands raised by HSE06's shift. The index is at 633 nm, from ε∞ in a finite field, with that spectrum's dispersion. A defect's absorption can pull a cell's index below √ε∞.", "check_against_measurements": {"summary": "Against measurements on deposited films, at their measured densities, this method's mean error, and its root-mean-square error in a change, were: Young's modulus 15% high and 31% (9 cases, and 4 with no value); index 31% high and 76% (10 cases, and 7 with no value); dielectric constant κ 4% low and 23% (13 cases, and 1 with no value). Over amorphous materials of all sorts, they were 1% high and 2% for 50 bond lengths, and 1% high and 13% for 53 coordination numbers. The index did no better than predicting no change. No formation energy or thermal conductivity was compared.", "properties": {"Young's modulus": {"bar": "missed, with an error in a change of 31%, against a bar of 22% and 143% for predicting no change", "least_change_taken_as_resolved": "37%"}, "dielectric constant κ": {"bar": "missed, with an error in a change of 23%, against a bar of 15% and 40% for predicting no change", "least_change_taken_as_resolved": "27%"}, "mean bond length": {"bar": "missed, with an error in a change of 2.7% among films, against a bar of 2% and 22% for predicting no change", "least_change_taken_as_resolved": "4%"}, "mean coordination number": {"bar": "missed, with an error in a change of 13% (15% among films), against a bar of 10% and 69% for predicting no change", "least_change_taken_as_resolved": "17%"}}, "failed": {"refractive index": "an error in a change of 76%, against a bar of 3.5% and 18% for predicting no change"}}, "atoms_in_the_cell": {"C": 15, "Si": 85}, "density_g_per_cm3": 2.412, "youngs_modulus_gpa": 128.611, "mean_coordination": 3.9, "mean_bond_length_angstrom": 2.226, "formation_energy_ev_per_atom": 0.247, "pressure_gpa": -1.741, "bulk_modulus_gpa": 76.538, "shear_modulus_gpa": 52.712, "hse06_gap_between_levels_at_gamma_ev": 0.152, "failures": ["It gave no response to a field. Its gap in r²SCAN is under 0.25 eV, which is too narrow for a finite field."], "structure_from_the_learned_potential": {"cubic_cell_side_angstrom": 12.091, "positions_angstrom": {"C": [[7.5, 7.258, 1.276], [10.702, 6.204, 5.507], [5.232, 5.036, 4.111], [7.693, 4.471, 2.328], [10.179, 6.46, 2.505], [10.586, 3.628, 7.255], [4.943, 5.756, 1.064], [10.589, 3.612, 3.532], [7.333, 5.119, 11.206], [8.204, 4.317, 5.494], [9.671, 9.298, 1.396], [9.807, 6.979, 11.358], [9.683, 8.98, 4.51], [7.693, 6.876, 4.295], [10.041, 4.254, 0.373]], "Si": [[1.743, 5.073, 8.039], [0.409, 6.516, 4.871], [9.206, 5.211, 11.035], [4.866, 8.103, 6.085], [9.594, 4.918, 8.426], [0.231, 2.746, 10.322], [7.909, 2.483, 5.823], [4.712, 11.245, 9.143], [0.45, 3.059, 2.891], [6.619, 10.119, 2.816], [8.897, 10.094, 11.918], [6.91, 6.757, 10.223], [5.451, 4.413, 7.39], [9.611, 1.986, 7.342], [4.35, 3.318, 3.907], [0.375, 11.333, 0.577], [6.743, 3.324, 10.743], [4.719, 1.374, 5.241], [9.632, 4.697, 2.2], [2.501, 1.864, 10.77], [2.583, 0.256, 9.07], [0.539, 7.793, 0.83], [6.861, 5.526, 0.936], [7.192, 7.488, 6.014], [7.18, 5.082, 4.074], [10.136, 4.364, 5.418], [4.73, 2.557, 1.793], [6.686, 0.284, 8.3], [0.546, 6.908, 8.793], [11.548, 11.746, 5.013], [4.809, 6.382, 2.836], [11.828, 4.495, 11.8], [4.458, 7.196, 12.024], [11.47, 9.57, 4.348], [7.406, 1.561, 0.081], [1.86, 8.693, 7.97], [0.048, 6.335, 2.539], [1.406, 0.742, 2.068], [2.105, 5.182, 5.74], [7.744, 1.255, 3.885], [8.707, 9.306, 6.182], [1.318, 4.589, 1.395], [7.503, 11.305, 6.34], [3.097, 7.957, 2.992], [11.238, 0.205, 7.264], [3.883, 4.983, 8.966], [11.203, 10.62, 8.951], [10.717, 6.744, 7.412], [1.147, 8.599, 5.65], [5.932, 2.13, 7.019], [10.417, 1.967, 2.579], [9.868, 8.815, 8.176], [4.227, 8.872, 8.25], [2.708, 8.384, 0.79], [10.28, 1.519, 10.617], [6.737, 7.747, 2.938], [3.103, 9.47, 4.675], [3.768, 4.348, 0.709], [1.241, 1.276, 7.452], [7.63, 5.303, 7.076], [4.664, 7.046, 9.685], [11.518, 9.588, 1.82], [9.357, 7.468, 1.115], [4.238, 3.492, 10.66], [2.321, 10.302, 11.669], [6.156, 11.724, 4.496], [10.648, 11.423, 11.087], [8.26, 1.846, 9.334], [4.515, 11.351, 11.549], [8.838, 8.203, 10.286], [11.68, 6.749, 11.042], [8.972, 9.99, 3.018], [1.383, 10.369, 9.465], [2.073, 3.207, 4.549], [0.247, 3.314, 8.042], [4.411, 5.72, 5.691], [2.449, 1.15, 5.503], [9.573, 7.121, 4.211], [9.573, 2.442, 0.473], [1.689, 11.614, 4.083], [6.518, 8.251, 0.031], [7.096, 2.677, 2.091], [6.578, 10.564, 0.459], [3.385, 0.975, 0.726], [9.736, 0.066, 3.605]]}}, "structure_relaxed_by_dft": {"cubic_cell_side_angstrom": 12.091, "positions_angstrom": {"C": [[7.479, 7.251, 1.269], [10.727, 6.211, 5.498], [5.222, 5.025, 4.126], [7.679, 4.434, 2.328], [10.165, 6.438, 2.497], [10.605, 3.636, 7.253], [4.936, 5.743, 1.053], [10.616, 3.57, 3.5], [7.347, 5.114, 11.195], [8.223, 4.304, 5.478], [9.652, 9.306, 1.384], [9.813, 6.996, 11.353], [9.691, 8.981, 4.491], [7.702, 6.862, 4.297], [10.077, 4.254, 0.349]], "Si": [[1.751, 5.071, 8.059], [0.451, 6.552, 4.869], [9.218, 5.223, 11.043], [4.922, 8.079, 6.122], [9.616, 4.938, 8.431], [0.289, 2.743, 10.302], [7.911, 2.474, 5.835], [4.712, 11.218, 9.131], [0.422, 3.135, 2.932], [6.604, 10.088, 2.804], [8.885, 10.114, 11.894], [6.931, 6.754, 10.182], [5.473, 4.418, 7.408], [9.61, 1.995, 7.377], [4.278, 3.328, 3.95], [0.364, 11.329, 0.548], [6.778, 3.299, 10.78], [4.679, 1.403, 5.274], [9.627, 4.669, 2.177], [2.53, 1.84, 10.758], [2.6, 0.241, 9.056], [0.516, 7.806, 0.834], [6.861, 5.511, 0.931], [7.228, 7.47, 6.035], [7.189, 5.062, 4.07], [10.16, 4.356, 5.408], [4.661, 2.539, 1.865], [6.71, 0.309, 8.319], [0.556, 6.931, 8.756], [11.497, 11.814, 5.02], [4.794, 6.35, 2.829], [11.871, 4.495, 11.776], [4.418, 7.201, 12.037], [11.475, 9.638, 4.316], [7.464, 1.545, 0.147], [1.87, 8.705, 7.916], [0.038, 6.348, 2.525], [1.293, 0.774, 2.058], [2.116, 5.211, 5.764], [7.665, 1.216, 3.931], [8.737, 9.309, 6.16], [1.322, 4.595, 1.401], [7.405, 11.258, 6.312], [3.268, 8.117, 3.0], [11.216, 0.199, 7.282], [3.897, 4.953, 8.981], [11.226, 10.608, 8.945], [10.711, 6.75, 7.408], [1.203, 8.665, 5.55], [5.933, 2.138, 7.034], [10.443, 1.896, 2.538], [9.877, 8.83, 8.172], [4.23, 8.832, 8.268], [2.684, 8.393, 0.807], [10.364, 1.512, 10.595], [6.734, 7.732, 2.942], [3.232, 9.594, 4.712], [3.774, 4.326, 0.725], [1.224, 1.26, 7.474], [7.672, 5.3, 7.083], [4.656, 7.022, 9.716], [11.501, 9.61, 1.799], [9.341, 7.474, 1.11], [4.265, 3.46, 10.677], [2.306, 10.296, 11.646], [6.023, 11.675, 4.486], [10.655, 11.415, 11.082], [8.297, 1.843, 9.366], [4.486, 11.353, 11.588], [8.818, 8.213, 10.26], [11.692, 6.766, 11.022], [8.948, 9.986, 3.004], [1.391, 10.361, 9.436], [2.016, 3.215, 4.617], [0.259, 3.319, 8.042], [4.422, 5.721, 5.721], [2.409, 1.141, 5.523], [9.58, 7.113, 4.203], [9.635, 2.42, 0.429], [1.61, 11.674, 4.05], [6.478, 8.231, 0.008], [7.001, 2.641, 2.112], [6.576, 10.533, 0.451], [3.347, 0.986, 0.745], [9.693, 0.045, 3.603]]}}, "run_times": ["melt and quenches on learned NEPs in LAMMPS, and an anneal on PET-MAD-S 1.6, 6 runs (100 atoms): 3,216 to 5,868 s each on 4 vCPUs (AMD EPYC).", "r²SCAN+rVV10 relaxation in VASP, 6 runs (100 atoms): 435 to 985 s each on 16 vCPUs (AMD EPYC, Intel Xeon).", "r²SCAN response to a field in VASP, with no result, 3 runs: 54 to 81 s each on 16 vCPUs (AMD EPYC).", "r²SCAN+rVV10 elastic constants in VASP, 6 runs (100 atoms): 599 to 1,181 s each on 16 vCPUs (AMD EPYC, Intel Xeon).", "HSE06 levels in VASP, 4 runs (100 atoms): 76 to 496 s each on 16 vCPUs (AMD EPYC, Intel Xeon).", "r²SCAN optical spectrum in VASP, 4 runs (100 atoms): 333 to 903 s each on 16 vCPUs (AMD EPYC, Intel Xeon).", "r²SCAN response to a field in VASP (100 atoms): 2,493 s on 16 vCPUs (AMD EPYC).", "r²SCAN+rVV10 force constants in VASP (100 atoms): 469 s on 16 vCPUs (AMD EPYC)."]}